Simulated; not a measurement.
{"reaction": "Zr(NEt2)(OMe)3 → ZrH(OMe)3 + EtN=CHMe", "what": "β-Hydride elimination from NEt2 in (diethylamido)trimethoxozirconium, in the gas", "ligands": {"NEt2": "diethylamido", "OMe": "methoxo"}, "about": "Each species is calculated as one uncharged molecule in vacuum, in its lowest form found, whatever its form in a real solid, liquid or vapour. Molecules are chosen to fill series, and some have never been made.", "series": ["β-Hydride elimination from NEt2 in M(NEt2)(OMe)3, in the gas", "β-Hydride elimination from X in Zr(OMe)3X, in the gas", "β-Hydride elimination from NEt2 in Zr(NEt2)Z3, in the gas"], "method": {"program": "The DFT code, in Gaussian basis sets, with all electrons and scalar relativity (X2C).", "structures": "Shapes, conformers and spins were searched with the learned potential OrbMol-v2. The lowest few of each spin were then relaxed in PBE0-D3(BJ), which also gave the harmonic vibrations. That used x2c-TZVPPall on C and H, and the energies' basis on other atoms.", "energies": "Single points on those structures, each with a search for lower electronic states, in x2c-TZVPPall (quadruple zeta from K on) with added diffuse functions, and with no counterpoise correction. Open shells are unrestricted, and so is a singlet where that lowers it. Each species has the spin that is lowest in ωB97M-V, which is the main method. ωB97M(2) is a double hybrid.", "CCSD(T)": "On restricted Hartree–Fock orbitals, in x2c-TZVPPall, plus MP2's change on going to x2c-QZVPPall with added diffuse functions. Hf to Hg instead have cc-pwCVTZ-PP and cc-pwCVQZ-PP, with core potentials. The valence is correlated, with any shells just under it, and the rest is frozen. It isn't extrapolated to a complete basis.", "thermal_terms": "An ideal gas at 1 bar, of rigid rotors with PBE0-D3(BJ)'s unscaled harmonic vibrations. The entropy of modes under about 100 cm⁻¹ is damped by Grimme's formula. Only one conformer counts, so entropies and free energies of floppy molecules are rough. All the methods share these terms, and the spin–orbit shift.", "charges_and_bond_orders": "Intrinsic charges and spin populations come from the DFT code's own form of intrinsic atomic orbitals, and bond orders are Wiberg–Mayer indices in similar orbitals.", "spin_orbit_coupling": "Its shift is that of self-consistent two-component PBE0, in a triple-zeta basis with spin–orbit core potentials on heavy atoms. A light degenerate radical has its first-order lowering instead, and a free F, Cl or Br atom has its hydride's shift plus that lowering (an atom's from the DFT code's built-in PBE atom)."}, "check_against_measurements": "This kind of step is unchecked, as the check had no such case. On 16 measured enthalpies of reductive elimination (of H2, CH4, SiH4 or a halogen, mostly from groups 13 and 14), ωB97M-V is off by a mean of 11 kJ/mol (3.7%), and passes the marks that were set beforehand.", "check_of_the_search": "Of 139 random reactions that were searched again, with 2.5 times the effort and other random starts, 0 of 263 species and 2 of 32 saddles came out over 4 kJ/mol lower. The largest fall in a barrier was 41 kJ/mol (13%). The reaction enthalpies moved by a mean of 0.1 kJ/mol (0.04%). That leaves out 1 whose repeat hadn't ended.", "products_less_reactants": {"enthalpy_at_298_K_kJ_per_mol": {"ωB97M-V": 166.0, "PBE0-D3(BJ)": 176.5, "r²SCAN-D4": 172.1, "ωB97M(2)": 169.7, "CCSD(T)": 171.4}, "agreement": "The 5 values agree on its sign. They span 10 kJ/mol, or 6% of ωB97M-V's.", "its_parts_kJ_per_mol": {"ωB97M-V electronic energy": 184.3, "spin–orbit shift": 0.0, "PBE0-D3(BJ) zero-point energy": -18.0, "heating to 298 K": -0.3}, "PBE0-D3(BJ)_entropy_at_298_K_J_per_mol_K": 177, "ωB97M-V_Gibbs_energy_at_1_bar_kJ_per_mol": {"298 K": 113, "500 K": 74, "700 K": 34}, "D3(BJ)_dispersion's_part_of_PBE0's_value_kJ_per_mol": 22.0}, "barrier": {"path": "One step, in the reactant's spin, in which a hydrogen moves from the ligand's β carbon to the centre, through a four-membered ring. No other mechanism was searched, and one may be faster.", "search": "It's the lowest found in 48 tries with the learned potential OrbMol-v2, refined in PBE0-D3(BJ). It was followed downhill to both sides in PBE0-D3(BJ) too.", "check_against_measurements": "This reaction counts as unchecked, as the check had too few cases like it. A check on 9 measured activation energies (of β-hydride elimination from alkyls of B, Al and Ga, and of the decay of SiH4, Si2H6 and GeH4) missed its marks, as only 5 gave a saddle in PBE0. With ωB97M-V added for such saddles, 9 of the same cases give one, and ωB97M-V is off by a mean of 10 kJ/mol (6.3%), and most on Si2H6, whose saddle lies under its products. Its changes between like molecules are 83% off, and too few are clear for a verdict.", "notes": ["In enthalpy the saddle lies below the separate products, so parting those takes more than this barrier."], "from_the_separate_reactants_to_the_saddle_without_tunnelling": {"enthalpy_at_298_K_kJ_per_mol": {"ωB97M-V": 151.0, "PBE0-D3(BJ)": 158.3, "r²SCAN-D4": 146.3, "ωB97M(2)": 155.3, "CCSD(T)": 155.4}, "agreement": "The 5 values agree on its sign. They span 12 kJ/mol, or 8% of ωB97M-V's.", "its_parts_kJ_per_mol": {"ωB97M-V electronic energy": 167.0, "spin–orbit shift": 0.0, "PBE0-D3(BJ) zero-point energy": -13.7, "heating to 298 K": -2.2}, "PBE0-D3(BJ)_entropy_at_298_K_J_per_mol_K": -21, "ωB97M-V_Gibbs_energy_at_1_bar_kJ_per_mol": {"298 K": 157, "500 K": 160, "700 K": 162}, "D3(BJ)_dispersion's_part_of_PBE0's_value_kJ_per_mol": -2.7}, "saddle_in_PBE0-D3(BJ)": {"imaginary_wavenumber_cm⁻¹": 222, "breaking": [{"bond": "C–H", "length_Å": 2.008, "order": 0.16}, {"bond": "Zr–N", "length_Å": 2.425, "order": 0.31}], "forming": [{"bond": "Zr–H", "length_Å": 1.949, "order": 0.58}], "moving_hydrogen's_intrinsic_charge_e": -0.34, "centre's_intrinsic_charge_e": 1.47, "atoms_Å": "Zr 0.000 0.000 0.000; C -2.569 2.045 0.112; C -2.424 0.872 1.022; N -1.421 0.733 1.823; C -1.568 -0.276 2.867; C -0.596 -0.016 3.997; H -3.162 2.798 0.644; H -3.102 1.772 -0.798; H -1.608 2.492 -0.138; H -1.859 -0.353 -0.465; H -3.336 0.285 1.180; H -2.598 -0.270 3.241; H -1.385 -1.272 2.447; H -0.704 -0.771 4.779; H 0.429 -0.046 3.629; H -0.771 0.966 4.440; C 0.588 -1.053 -3.055; O 0.511 -0.592 -1.754; H 1.037 -0.297 -3.709; H -0.407 -1.294 -3.444; H 1.203 -1.958 -3.111; C 1.058 2.935 0.751; O 0.762 1.793 0.021; H 0.486 2.969 1.686; H 0.821 3.834 0.170; H 2.125 2.973 1.000; C 1.546 -2.272 1.806; O 0.759 -1.317 1.183; H 2.501 -1.844 2.128; H 1.038 -2.667 2.694; H 1.755 -3.109 1.133"}}, "rates": {"method": "Transition-state theory for this one path, with no tunnelling or recrossing. It's capped where the step or its reverse would outrun the collisions of hard spheres 5 Å across. It's the forward rate alone, in the high-pressure limit, so a small molecule at a reactor's pressure can be far slower, and a surface far faster. The rates aren't checked against measurements, and an error of 10 kJ/mol changes one 8-fold at 300 °C. The methods share their entropies, whose error can be tenfold too, and isn't in the spread.", "200 °C": {"log10_of_the_rate_per_s": {"ωB97M-V": -4.6, "PBE0-D3(BJ)": -5.4, "r²SCAN-D4": -4.1, "ωB97M(2)": -5.1, "CCSD(T)": -5.1}, "spread_across_methods_in_powers_of_ten": 1.3, "in_ωB97M-V": {"set_by": "the saddle", "ΔH_kJ_per_mol": 151, "log10_of_the_prefactor_of_exp(−ΔH/RT)_per_s": 12.0}}, "300 °C": {"log10_of_the_rate_per_s": {"ωB97M-V": -1.6, "PBE0-D3(BJ)": -2.2, "r²SCAN-D4": -1.1, "ωB97M(2)": -1.9, "CCSD(T)": -2.0}, "spread_across_methods_in_powers_of_ten": 1.1, "in_ωB97M-V": {"set_by": "the saddle", "ΔH_kJ_per_mol": 151, "log10_of_the_prefactor_of_exp(−ΔH/RT)_per_s": 12.2}}, "400 °C": {"log10_of_the_rate_per_s": {"ωB97M-V": 0.6, "PBE0-D3(BJ)": 0.1, "r²SCAN-D4": 1.0, "ωB97M(2)": 0.3, "CCSD(T)": 0.3}, "spread_across_methods_in_powers_of_ten": 0.9, "in_ωB97M-V": {"set_by": "the saddle", "ΔH_kJ_per_mol": 151, "log10_of_the_prefactor_of_exp(−ΔH/RT)_per_s": 12.3}}}, "species": [{"species": "Zr(NEt2)(OMe)3", "name": "(diethylamido)trimethoxozirconium", "formula": "C7H19NO3Zr", "spin": "singlet", "starts_relaxed": {"by the learned potential": 48, "by DFT, until clearly higher": 2}, "in_PBE0-D3(BJ)": {"bonds_to_the_centre": [{"ligand": "NEt2", "count": 1, "distances_Å": {"Zr–N": 2.046}, "bond_order": 0.92, "relaxed_force_constant_N_per_m": 282, "ligand's_intrinsic_charge_e": -0.35}, {"ligand": "OMe", "count": 2, "distances_Å": {"Zr–O": 1.933}, "bond_order": 0.93, "relaxed_force_constant_N_per_m": 359, "ligand's_intrinsic_charge_e": -0.41}, {"ligand": "OMe", "count": 1, "distances_Å": {"Zr–O": 1.922}, "bond_order": 0.99, "relaxed_force_constant_N_per_m": 379, "ligand's_intrinsic_charge_e": -0.38}], "angles_degrees": {"N–Zr–O": [107, 108, 109], "O–Zr–O": [109, 111, 112]}, "centre's_charge_e": {"intrinsic": 1.54, "Bader": 2.58}, "dipole_moment_D": 0.17, "highest_filled_level_eV": -5.92, "orbital_gap_eV": 5.67, "zero_point_energy_kJ_per_mol": 687.6, "entropy_at_298_K_J_per_mol_K": 618, "strongest_harmonic_infrared_bands_[cm⁻¹,km/mol]": [[1212, 1327], [1239, 229], [2955, 140], [2998, 383], [3060, 164]], "atoms_Å": "Zr 0.000 0.000 0.000; C -2.568 2.581 1.368; C -2.397 1.534 0.277; N -1.892 0.255 0.735; C -2.836 -0.500 1.518; C -2.328 -1.880 1.876; H -3.306 2.268 2.108; H -2.902 3.531 0.946; H -1.619 2.745 1.884; H -1.706 1.943 -0.480; H -3.350 1.394 -0.257; H -3.091 0.030 2.446; H -3.781 -0.596 0.958; H -3.077 -2.425 2.452; H -2.100 -2.461 0.979; H -1.416 -1.819 2.474; C -0.333 -0.141 -3.291; O -0.104 -0.120 -1.926; H -1.404 -0.073 -3.513; H 0.046 -1.068 -3.735; H 0.170 0.699 -3.784; C 1.675 2.776 0.677; O 1.021 1.575 0.466; H 1.014 3.502 1.167; H 2.010 3.212 -0.271; H 2.554 2.636 1.315; C 1.327 -2.780 1.196; O 0.741 -1.605 0.754; H 0.600 -3.380 1.755; H 1.688 -3.380 0.355; H 2.175 -2.571 1.857"}}, {"species": "ZrH(OMe)3", "name": "hydridotrimethoxozirconium", "formula": "C3H10O3Zr", "spin": "singlet", "starts_relaxed": {"by the learned potential": 32, "by DFT, until clearly higher": 1}, "in_PBE0-D3(BJ)": {"bonds_to_the_centre": [{"ligand": "H", "count": 1, "distances_Å": {"Zr–H": 1.874}, "bond_order": 0.83, "relaxed_force_constant_N_per_m": 151, "ligand's_intrinsic_charge_e": -0.36}, {"ligand": "OMe", "count": 3, "distances_Å": {"Zr–O": 1.913}, "bond_order": 1.01, "relaxed_force_constant_N_per_m": 387, "ligand's_intrinsic_charge_e": -0.37}], "angles_degrees": {"H–Zr–O": [106], "O–Zr–O": [113]}, "centre's_charge_e": {"intrinsic": 1.47, "Bader": 2.5}, "dipole_moment_D": 2.9, "highest_filled_level_eV": -7.35, "orbital_gap_eV": 7.01, "zero_point_energy_kJ_per_mol": 341.6, "entropy_at_298_K_J_per_mol_K": 464, "strongest_harmonic_infrared_bands_[cm⁻¹,km/mol]": [[582, 430], [1206, 1340], [1632, 380], [3012, 315], [3082, 199]], "atoms_Å": "Zr 0.000 0.000 0.000; H -0.696 -1.569 -0.754; C 2.062 -0.812 2.438; O 1.179 -0.575 1.393; H 1.686 -0.382 3.371; H 2.193 -1.888 2.585; H 3.043 -0.373 2.226; C -2.488 1.809 1.182; O -1.511 0.974 0.655; H -2.536 2.751 0.626; H -2.279 2.038 2.232; H -3.468 1.327 1.125; C 1.611 1.687 -2.327; O 0.908 0.903 -1.421; H 1.586 1.231 -3.321; H 1.172 2.687 -2.398; H 2.657 1.790 -2.023"}}, {"species": "EtN=CHMe", "name": "N-ethylethanimine", "formula": "C4H9N", "smiles": "CC=NCC", "spin": "singlet"}], "run_times": ["search over shapes, conformers and spins, with the learned potential OrbMol-v2, 3 runs (14 to 31 atoms): 39 to 366 s each on 4 vCPUs (AMD EPYC).", "PBE0-D3(BJ) relaxations and vibrations, in the DFT code (31 atoms): 458 s on 16 vCPUs (AMD EPYC).", "single points in four functionals, with PBE0's charges and bond orders, in the DFT code, 2 runs (31 atoms): 214 to 226 s each on 16 vCPUs (AMD EPYC).", "PBE0-D3(BJ) relaxations and vibrations, in the DFT code (17 atoms): 176 s on 8 vCPUs (AMD EPYC).", "single points in four functionals, with PBE0's charges and bond orders, in the DFT code (17 atoms): 104 s on 8 vCPUs (AMD EPYC).", "PBE0-D3(BJ) relaxations and vibrations, in the DFT code (14 atoms): 23 s on 4 vCPUs (AMD EPYC).", "single points in four functionals, with PBE0's charges and bond orders, in the DFT code (14 atoms): 47 s on 4 vCPUs (AMD EPYC).", "PBE0 single points without and with spin–orbit coupling, in the DFT code, 2 runs (31 atoms): 50 to 57 s each on 8 vCPUs (AMD EPYC).", "CCSD(T) in a triple-zeta basis, and MP2 in a quadruple-zeta one, in the DFT code, 2 runs (31 atoms): 47 to 53 s each on one H200.", "PBE0 single points without and with spin–orbit coupling, in the DFT code, 2 runs (14 to 17 atoms): 5 to 13 s each on 4 vCPUs (AMD EPYC).", "CCSD(T) in a triple-zeta basis, and MP2 in a quadruple-zeta one, in the DFT code, 2 runs (14 to 17 atoms): 19 to 329 s each on 16 vCPUs (AMD EPYC).", "search for the saddle point, with the learned potential OrbMol-v2 (31 atoms): 1,001 s on 4 vCPUs (AMD EPYC).", "PBE0-D3(BJ) saddle search and vibrations, in the DFT code (31 atoms): 1,008 s on 16 vCPUs (AMD EPYC)."]}